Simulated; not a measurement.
{"formula": "ScPdP", "space_group": "Pnma", "property": "relaxed structure and formation energy", "method": {"name": "r²SCAN", "program": "dft", "known_error": "On compounds other than oxides and halides in our tests, it missed measured formation enthalpies by 0.06 eV per atom and volumes by 1.6% on average. Its competing phases and elements may have used one too. Put on one zero, their energies agreed within 0.13 meV per atom in nine of ten, but about one magnetic run in fifty ended in another state."}, "notes": ["A learned potential took the relaxation's first steps, and DFT finished it. No distortion of lower symmetry was looked for, except any that an order of spins or orbitals brings, so the crystal may be unstable against one.", "The hull is built from a list of measured and predicted phases of these elements, in the same method. Most of those were relaxed by a learned potential and then loosely by DFT, which in a few left the potential's cell as it was.", "In our tests the cohesive energies of 22 transition metals missed by 0.4 eV per atom on average, and a compound carries its elements' errors in proportion.", "The formation energy is relative to hcp Sc (ferromagnetic in r²SCAN, unlike the real metal; the moments lower that metal by about 40 meV per Sc atom), fcc Pd (ferromagnetic in r²SCAN, unlike the real metal; the moments lower that metal by about 10 meV per Pd atom) and black P (measured enthalpies usually start from red P or else from white P, which lies higher).", "Our list of phases has no other structure of this formula, so none was compared."], "caution": "Some of these results are doubtful; see the notes after them.", "structure": {"cell": {"a": 6.588, "b": 3.824, "c": 7.513}, "sites": [["Sc", "4c", 0.0347, 0.25, 0.1831], ["Pd", "4c", 0.1451, 0.25, 0.5613], ["P", "4c", 0.243, 0.25, 0.8743]], "relaxed_in": "r²SCAN", "before_relaxation": {"source": "a calculated one, made by putting other elements into a structure from the Materials Project or the Crystallography Open Database and relaxing it with the learned potential PET-OMat", "space_group": "Pnma", "cell": {"a": 6.567, "b": 3.851, "c": 7.567}, "sites": [["Sc", "4c", 0.0348, 0.25, 0.1831], ["Pd", "4c", 0.1461, 0.25, 0.5611], ["P", "4c", 0.2438, 0.25, 0.8751]]}}, "values": {"formation_energy_eV_per_atom": -1.335, "energy_above_hull_meV_per_atom": 0, "cohesive_energy_eV_per_atom": 5.17, "band_gap_eV": 0.0, "states_at_fermi_level_per_eV_per_atom": 0.03, "unenhanced_sommerfeld_coefficient_mJ_per_K2_per_mol_of_atoms": 0.08, "density_g_per_cm3": 6.4, "volume_Å3_per_atom": 15.77, "magnetic_order": "none", "dimensions_of_bonding": 3, "is_polar": false, "nearest_neighbours_Å": {"Pd–P": 2.44, "Sc–P": 2.68}, "neighbours": {"Sc": "5 P (2 at 2.68, 1 at 2.70 and 2 at 2.80 Å), 6 Pd at 2.93 to 3.16 Å and 4 Sc (2 at 3.38 and 2 at 3.44 Å)", "Pd": "4 P (1 at 2.44, 2 at 2.48 and 1 at 2.69 Å), 2 Pd at 2.86 Å and 6 Sc at 2.93 to 3.16 Å [PdP₄ tetrahedron, uneven bonds, angles 95 to 118°]", "P": "4 Pd (1 at 2.44, 2 at 2.48 and 1 at 2.69 Å) and 5 Sc (2 at 2.68, 1 at 2.70 and 2 at 2.80 Å)"}, "lowest_mixture_of_other_formulas": [{"formula": "ScP", "space_group": "Fm-3m", "share_of_atoms": 0.533, "formation_energy_eV_per_atom": -1.693, "structure_is_from": "the Materials Project"}, {"formula": "ScPd5P", "space_group": "P4/mmm", "share_of_atoms": 0.467, "formation_energy_eV_per_atom": -0.804, "structure_is_from": "Alexandria"}], "energy_above_that_mixture_meV_per_atom": -58}, "notes_on_the_results": {"notes": ["The states at the Fermi level are averaged over about 0.1 eV. Its bands overlap so little that this average may be what gives it most of them, so they and the Sommerfeld coefficient are only rough.", "Through its 5 P, Sc shares edges with 6 Sc and 6 Pd, and corners with 8 Sc (Sc–P–Sc 135 to 139°) and 8 Pd. Through its 4 P, Pd shares edges with 6 Sc and 2 Pd, and corners with 8 Sc and 8 Pd (Pd–P–Pd 101 to 129°).", "The relaxed crystal is itself among the listed phases, one built by analogy with a form of ScPtP.", "No lower state came from starting with parallel spins.", "It has no gap, as the valence and conduction bands overlap, by at least 0.11 eV.", "Its bands, in r²SCAN, touch or overlap only slightly, and that functional can close a real gap."]}, "run_times": {"relaxation_and_ground_state": ["The learned potential PET-MAD, first guess at the structure, which DFT may not use (12 atoms): 10 s on 4 vCPUs (Intel Xeon).", "r²SCAN single point, 4 runs (12 atoms): from 15 s (168 k-points, light settings) to 25 s (168 k-points, spin-polarised, light settings) on 4 vCPUs (AMD EPYC), summing to 79 s.", "r²SCAN single point (12 atoms, 480 k-points): 12 s on 16 vCPUs (AMD EPYC).", "r²SCAN relaxation (12 atoms, 224 k-points, 6 steps): 13 s on 16 vCPUs (AMD EPYC).", "r²SCAN single point with band energies, 2 runs (12 atoms, 240 k-points): 12 s (bands at 204 k-points) and 27 s (bands at 692 k-points) on 16 vCPUs (AMD EPYC).", "r²SCAN single point with band energies, 2 runs (12 atoms, 240 k-points): 15 s (bands at 7 k-points) and 30 s (bands at 37 k-points) on 4 vCPUs (AMD EPYC).", "Together these used 26 vCPU-minutes."]}}